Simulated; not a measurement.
{"formula": "Cs4TlCl6", "space_group": "R-3", "property": "electric field gradients and quadrupole couplings", "method": {"name": "r²SCAN+rVV10", "program": "dft", "known_error": "In our tests on 74 crystals, 83 quadrupole couplings of various elements lay typically 10% from the measured ones, and within 25% four times in five, though small ones can be far off."}, "notes": ["The gradients are for atoms at rest. Vzz is the tensor's principal value of largest size. A coupling is the size of eQVzz/h, for the isotope's tabulated quadrupole moment Q (Stone, IAEA, INDC(NDS)-0833, 2021). A site's number counts its element's sites in the structure's order.", "Spin–orbit coupling is left out, which can move the gradients at and beside Tl. In our tests it moved some heavy elements' by next to nothing, and Bi's in Bi₂Se₃ by over half.", "We haven't compared a gradient at Tl1 and Tl2 with measurement, so the known error doesn't cover it.", "The remaining notes are on the crystal's structure and ground state.", "The gap of a halide in r²SCAN+rVV10 is typically 25 to 35% too narrow, by our tests."], "caution": "Some of these results are doubtful; see the notes after them.", "values": {"sites": {"Cs1": {"Vzz_1e21_V_per_m2": -8.36, "asymmetry": 0.0, "isotope": "133Cs", "quadrupole_coupling_size_MHz": 0.693, "highest_NQR_line_MHz": 0.149}, "Cs2": {"Vzz_1e21_V_per_m2": -4.77, "asymmetry": 0.99, "isotope": "133Cs", "quadrupole_coupling_size_MHz": 0.395, "highest_NQR_line_MHz": 0.076}, "Tl1": {"Vzz_1e21_V_per_m2": -0.144, "asymmetry": 0.0}, "Tl2": {"Vzz_1e21_V_per_m2": -0.5, "asymmetry": 0.0}, "Cl1": {"Vzz_1e21_V_per_m2": 1.18, "asymmetry": 0.86, "Vzz_axis": "towards a neighbouring Cs", "isotope": "35Cl", "quadrupole_coupling_size_MHz": 2.33, "highest_NQR_line_MHz": 1.3}, "Cl2": {"Vzz_1e21_V_per_m2": 13.3, "asymmetry": 0.06, "Vzz_axis": "towards a neighbouring Tl", "isotope": "35Cl", "quadrupole_coupling_size_MHz": 26.4, "highest_NQR_line_MHz": 13.2}}}, "structure": {"cell": {"a": 13.031, "c": 16.56}, "sites": [["Cs", "6c", 0, 0, 0.2428], ["Cs", "18f", 0.011, 0.3847, 0.7464], ["Tl", "3a", 0, 0, 0], ["Tl", "3b", 0, 0, 0.5], ["Cl", "18f", 0.025, 0.2064, 0.8901], ["Cl", "18f", 0.0309, 0.8532, 0.4084]], "relaxed_in": "r²SCAN+rVV10", "starting_structure": "a guess, made by putting other elements into another crystal's structure, and relaxing or resizing it with learned potentials"}, "ground_state": {"method": "r²SCAN+rVV10", "program": "dft", "energy_above_hull_meV_per_atom": 23, "magnetic_order": "none"}, "notes_on_the_results": {"notes": ["By Löwdin's projections, Cl1's p orbital along the axis of Vzz holds 1.80 electrons, and the two across it 1.84 each on average; Cl2's p orbital along the axis of Vzz holds 1.67 electrons, and the two across it 1.87 each on average. These counts move charge from anions to cations, so they compare only between sites with like neighbours, and to about 0.03 electron. In our tests such counts followed large changes of a gradient, but not always those of about 10%.", "Where the asymmetry is near 1, Vzz's sign and axis say little.", "The remaining notes are on the crystal's structure and ground state.", "Learned potentials relaxed some other structures of this formula and put them higher, and DFT didn't calculate them, so one may still be lower."]}, "run_times": {"this_property": ["r²SCAN+rVV10 single point with electric field gradients (22 atoms, 54 k-points): 13 s on 16 vCPUs (Intel Xeon).", "r²SCAN+rVV10 single point (22 atoms, 54 k-points): 35 s on 16 vCPUs (Intel Xeon).", "Together these used 13 vCPU-minutes."]}}